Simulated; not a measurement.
{"formula": "YPS4", "space_group": "I4_1/acd", "property": "point defect", "of": {"defect": "O on S's site", "site": ["S", "32g", 0.0661, 0.0043, 0.8391]}, "method": {"name": "r²SCAN supercell at one k-point, searched from several starting structures in PBEsol, corrected for its size, and set against HSE06's band edges", "program": "VASP 6.6.1, with our DFT code for the band edges and the permittivity, and pydefect 0.10.1 for the correction"}, "notes": ["O₂ is taken as no richer than at 1000 K and 1 bar, and all else is at 0 K.", "An electron that might trap itself beside it wasn't sought. Only the nearest neighbours are listed, so longer bonds may be left out. HSE06 often makes so wide a gap too narrow, by a few tenths of an eV or, in the widest, by over 2 eV, so levels may lie further from one edge or both than is given, and one just inside the true gap may be missed. The edges' error also passes into the formation energies of charged states, and of those with a shallow or localised carrier.", "The remaining notes are on the crystal's structure and ground state.", "The gap in r²SCAN is typically 20 to 30% too narrow, by our tests."], "caution": "Some of these results are doubtful; see the notes after them.", "values": {"host_band_gap_eV": 3.21, "stable_charges": [0], "further_charges_may_be_stable": true, "transition_levels": [], "formation_energy_with_fermi_level_at_valence_band_top_eV": {"0": 0.61}, "formation_energy_with_fermi_level_in_mid_gap_eV": 0.61, "growth_for_these_energies": {"favours_the_defect": "most", "chemical_potentials_from_elements_at_0_K_eV": {"O": -3.12, "S": 0.0}, "in_equilibrium_with": ["solid YPO₄ from the Materials Project"]}}, "structure": {"origin_choice": 2, "cell": {"a": 10.74, "c": 19.095}, "sites": [["Y", "8a", 0, 0.25, 0.375], ["Y", "8b", 0, 0.25, 0.125], ["P", "16e", 0.0377, 0, 0.25], ["S", "32g", 0.0661, 0.0043, 0.8391], ["S", "32g", 0.0882, 0.1133, 0.0034]], "relaxed_in": "r²SCAN", "starting_structure": "a measured one from the Crystallography Open Database"}, "ground_state": {"method": "r²SCAN", "program": "our DFT code", "energy_above_hull_meV_per_atom": 0, "magnetic_order": "none"}, "notes_on_the_results": {"notes": ["Charges from +2 to −2 were calculated, in a supercell of 48 atoms whose images lie 10.7 Å apart. There, at one mean-value k-point, away from Γ, VASP relaxed 19 defect structures with PBEsol, and then, with r²SCAN, the best at each charge that the defect held. A relaxation stops, often at its first step in the second functional, once it is predicted to gain under 4 meV more in the first or 8 meV in the second, and that gain is counted. One that runs out of steps may have up to 50 meV left. The size correction (after Kumagai and Oba) uses a static permittivity of 10.3 to 11.8 by axis. Of two sites it is on the one that is lowest at a charge of 0, by 0.09 eV in PBEsol. Its other charges were started only there, and on another site its levels may differ.", "Aligned by the mean electrostatic potential, HSE06's valence-band top lies 0.41 eV below r²SCAN's, and its conduction-band bottom 0.23 eV above r²SCAN's, whose gap is 2.57 eV with the supercell's settings. Unless it is said below, a deep level stays put while those edges move, so its depth changes by that edge's shift.", "At a charge of 0, it has 1 P at 1.55 Å and 1 Y at 2.23 Å, where S had 1 P at 2.03 Å and 2 Y at 2.82 to 2.90 Å (of which 1 Y is now 3.55 Å away), and lies 0.6 Å off the site. At a charge of −2, it has 1 P at 1.55 Å and 1 Y at 2.25 Å, where S had 1 P at 2.03 Å and 2 Y at 2.82 to 2.90 Å (of which 1 Y is now 3.53 Å away), and lies 0.5 Å off the site. At a charge of +1 the defect has the localised hole. It is shared by two S, which close from 3.52 to 3.05 Å and hold 38% of its orbital each.", "The following capture's numbers are only for information, and aren't settled, since the energy of one of its two charges isn't. At a charge of −2 the defect can capture a hole from the valence-band top, which frees 2.58 eV. The atoms then move, by 7.1 amu^½ Å in mass-weighted distance, and give 0.84 eV to phonons, so the emission peaks at 1.74 eV. Of that relaxation, 0.06 eV is the correction for the cell's size, mostly for the ions' polarisation beyond it. The motion and its forces are only those within the cell. By the forces that set off that motion, the phonons' mean energy is 27 meV, and so the Huang–Rhys factor is 31. That makes the band 0.35 eV wide at half its height in the cold, and 0.51 eV at 300 K. The two states' parabolas cross 0.91 eV up, which is the classical barrier to capture without light. Any error in HSE06's gap passes into these energies. This capture is at the level (−1/−2), 2.58 eV above the valence-band top and 0.62 eV below the conduction-band bottom. That isn't among the levels above, since the state at a charge of −1 misses being stable by 0.39 eV where it comes nearest. In that state, with one unpaired electron and 43% of the atoms' spin on two Y, it has 1 P at 1.55 Å and 1 Y at 2.23 Å, where S had 1 P at 2.03 Å and 2 Y at 2.82 to 2.90 Å (of which 1 Y is now 3.58 Å away), and lies 0.6 Å off the site.", "At a charge of −2, but for the move of the conduction-band bottom to HSE06's, electrons are bound hardly more deeply than in the perfect crystal, if at all, and may lie on the host. So that charge isn't counted. A hole traps itself beside it by 0.27 eV, and in the perfect crystal by 0.20 eV, so the defect hardly binds it, and the energy and levels at a charge of +1 aren't counted. Whether a charge more negative than 0 is stable isn't known, since that turns on an energy that this method can't give.", "These numbers aren't settled, and are only for information. With the Fermi level at the valence-band top, the formation energy came out at 0.33 eV at a charge of +1, 3.96 eV at −1 and 6.55 eV at −2. A localised carrier's energy is from an orbital of the distorted cell without it, and moves with its band edge from r²SCAN to HSE06. Counted from the valence-band top, the runs put the level (+1/0) at 0.27 eV and the level (0/−2) at 2.97 eV.", "The remaining notes are on the crystal's structure and ground state.", "Only estimates put some other structures of this formula higher, so one may still be lower. They rest on stored DFT results in our DFT code's r²SCAN+rVV10, shifted by a fit to the scale of our DFT code's r²SCAN. Only the shift depends on structures that a learned potential relaxed."], "on_the_method": {"known_error": "This sort of defect wasn't checked systematically, but donors' levels deeper than 0.1 eV were 0.4 eV from measured ones on average, and anion vacancies' 0.6 eV; formation energies were 0.5 eV off for Schottky and Frenkel pairs, nearly all in halides, and a like calculation of neutral oxygen vacancies was 0.8 eV off."}}, "run_times": {"this_property": ["Our DFT code, r²SCAN single point (48 atoms, 16 k-points): 24 s on 4 vCPUs (Intel Xeon).", "Our DFT code, HSE06 single point with band energies (48 atoms, 2×2×2 k-mesh, bands at 2 k-points): 3.5 min on 32 vCPUs (Intel Xeon).", "Our DFT code, r²SCAN single point with band energies (48 atoms, 16 k-points, bands at 4 k-points): 15 s on 16 vCPUs (Intel Xeon).", "Our DFT code, r²SCAN DFPT Γ-point phonons, permittivity and Born charges with their ground state (48 atoms, 16 k-points, further k-points of its own for the field's response): 2.5 min on 16 vCPUs (AMD EPYC).", "pydefect, finite-size charge corrections, 31 runs: 2 to 4 s each on 4 vCPUs (AMD EPYC), summing to 87 s.", "Its runs, timed or not, include those on the perfect crystal, and any on an element, but not those behind its hull of competing phases."]}}